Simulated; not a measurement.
{"formula": "Mg4Pd2Au3", "space_group": "C2/m", "property": "optical response and colour of a metal", "method": {"name": "r²SCAN", "program": "dft", "known_error": "In our tests on 21 metals, its reflectance near 633 nm missed the measured one by 4 percentage points in the median, but by 19 to 28 in copper, TiN and AuAl₂, and in an earlier test by 38 in VN."}, "notes": ["The spectrum is that of independent particles, without local fields or spin–orbit coupling. The free electrons' damping isn't calculated, but taken as 0.1 eV. The transitions between bands are smeared by 0.1 eV, and their lifetimes, which would smooth peaks and dips, are left out.", "A reflectance is a flat surface's at normal incidence, and the colour is that of its mirror reflection in daylight. They and ε are means over polarisations. The film is free-standing and has that mean ε, and the sunlight is AM1.5G. The sphere is far smaller than the wavelength, and a value for a range is a mean over photon energy.", "r²SCAN puts the filled d bands of Au too high, so any transitions from them begin too low, in a true metal by some tenths of an eV.", "The lowest plasmon is taken as the first energy at which ε₁ rises through zero with an ε₂ under 2, or under 5 if that zero is sharp."], "structure": {"cell": {"a": 8.633, "b": 4.119, "c": 8.598, "beta": 101.67}, "sites": [["Mg", "4i", 0.0182, 0, 0.3328], ["Mg", "4i", 0.3368, 0, 0.1108], ["Pd", "4i", 0.3259, 0, 0.786], ["Au", "2a", 0, 0, 0], ["Au", "4i", 0.3378, 0, 0.4325]], "relaxed_in": "r²SCAN", "starting_structure": "a calculated one from the Alexandria database"}, "values": {"unscreened_plasma_energy_of_free_electrons_eV": 6.49, "least_unscreened_plasma_energy_over_polarisations_eV": 6.0, "polarisation_of_plasmon_and_onset": "in the direction in which the crystal conducts best", "lowest_plasmon_eV": null, "interband_onset_eV": null, "reflectance_percent": {"450 nm": 51, "550 nm": 70, "633 nm": 81, "650 nm": 82}, "permittivity_at_633_nm": {"ε1": -15, "ε2": 7.7}, "interband_ε2": {"0.5 eV": 76, "0.75 eV": 53, "1 eV": 36, "1.25 eV": 27, "1.5 eV": 17, "2 eV": 6.9, "3 eV": 8.3, "5 eV": 4.3}, "plasmonic_quality_−ε1/ε2_at_633_nm": 1.9, "colour_CIELAB": {"L*": 87, "a*": 3, "b*": 17, "C*": 17}, "sunlight_absorbed_by_an_opaque_piece_percent": 24, "daylight_through_a_10_nm_film_percent": 44, "width_of_hyperbolic_range_eV": 0.0, "absorption_of_a_small_sphere_in_water_um2_per_um3": {"400 to 700 nm": 27, "700 to 1350 nm": 2.4}, "mean_interband_ε2_from_800_to_2500_nm": 39}, "ground_state": {"method": "r²SCAN", "program": "dft", "energy_above_hull_meV_per_atom": 26, "magnetic_order": "none"}, "notes_on_the_results": {"notes": ["The free electrons' plasma energy is 6.49 eV (7.2 at 15° from a, 6.3 along b and 6.0 at 27° from c). The plasmon is given for light polarised in the direction in which the crystal conducts best. That polarisation's ε₁ first rises through zero at 8.09 eV, but with an ε₂ of 2.3 that is too damped to count as a plasmon. With such a loss a zero counts only if its width is under a fifth of its energy, and this one's width is 7.91 eV. That polarisation has no plasmon up to 24 eV.", "Up to 8 eV, the mean ε₂ of the transitions between bands has a local peak of 8.5 at 2.9 eV. For light polarised in the direction in which the crystal conducts best, the ε₂ of the transitions between bands is already over 1 at 0.3 eV, the lowest energy that is looked at, so no onset is given.", "At 633 nm, depending on the polarisation, the reflectance runs from 78 to 84%, a contrast of 6 points.", "The absorption of a small sphere of it in water has no strong, clear peak between 0.5 and 5 eV, but rises to 100 μm² per μm³ by 5 eV. The sphere's plasmon needs ε₁ near −3.5 and a small ε₂.", "From 7.69 eV to 8 eV, the highest that is looked at, ε₁ is negative for one polarisation and positive for another. But to count as hyperbolic it has to be larger in size than ε₂ in both, and no such range is 0.05 eV wide. Within that stretch it comes nearest at 7.93 eV, where ε is −0.10 + 2.3i at 5° from a and 0.10 + 2.4i nearly perpendicular to the ab plane."]}, "run_times": {"this_property": ["r²SCAN single point with independent-particle optics (9 atoms, 384 k-points, 192-point k-mesh for the optics, 123 bands, k·p interpolation between the k-points): 2.2 min on 4 vCPUs (Intel Xeon)."]}}